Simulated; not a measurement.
{"formula": "Cu(HSeO3)2", "space_group": "P2_1/c", "property": "magnetic ground state among collinear orders", "method": {"name": "r²SCAN+rVV10", "program": "dft", "known_error": "On insulators without a U in our tests, it told rightly whether a magnet has a net moment or is an antiferromagnet in 124 of 135, missed measured ordered moments by 0.4 μB on average, and gave an order to 9 of 22 that really have none. Its competing phases and elements may have used any of our builds. Put on one zero, their energies agreed within 0.13 meV per atom in nine of ten, but about one magnetic run in fifty ended in another state."}, "notes": ["The moments are spins alone, and a site's is that within a sphere whose radius is about 0.4 of its atom's shortest bond.", "A label such as O1 counts that element's sites, in the structure's order.", "Without a U, the gap in r²SCAN+rVV10 of a compound with moments on an open d shell can be several times too narrow."], "caution": "Some of these results are doubtful; see the notes after them.", "values": {"magnetic_order": "antiferromagnetic", "kind_of_order_is_decided_in_this_method": true, "net_moment_μB_per_formula_unit": 0.0, "site_moments_μB": {"Cu": [0.69, -0.69], "O1": [0.05, -0.05], "O3": [0.06, -0.06]}, "list_of_orders": [{"order": "the ground state's order (spins opposed in none of the Cu–Cu pairs at 5.54 Å and all at 5.73 Å)", "energy_meV_per_magnetic_atom": -13.3}, {"order": "spins opposed in all of the Cu–Cu pairs at 5.54 Å and all at 5.73 Å", "energy_meV_per_magnetic_atom": -12.8}, {"order": "spins opposed in half of the Cu–Cu pairs at 5.54 Å, half at 5.73 Å and none at 6.37 Å", "energy_meV_per_magnetic_atom": -6.6}, {"order": "spins opposed in half of the Cu–Cu pairs at 5.54 Å, half at 5.73 Å and all at 6.37 Å", "energy_meV_per_magnetic_atom": -6.5}, {"order": "parallel spins", "energy_meV_per_magnetic_atom": 0}]}, "structure": {"cell": {"a": 5.752, "b": 7.302, "c": 8.327, "beta": 130.18}, "sites": [["Cu", "2a", 0, 0, 0], ["H", "4e", 0.0739, 0.0981, 0.6669], ["Se", "4e", 0.3654, 0.6672, 0.2868], ["O", "4e", 0.0806, 0.737, 0.0354], ["O", "4e", 0.1702, 0.0188, 0.7943], ["O", "4e", 0.4186, 0.0508, 0.2487]], "relaxed_in": "r²SCAN+rVV10", "starting_structure": "a calculated one from the Materials Project"}, "ground_state": {"method": "r²SCAN+rVV10", "program": "dft", "energy_above_hull_meV_per_atom": 0}, "notes_on_the_results": {"notes": ["By their coarse meshes of k-points, the list's energies can be several meV off.", "Spins are parallel out to 5.54 Å, and opposed in all of the Cu–Cu pairs at 5.73 Å and in all at 5.75 Å. The spins form alternating (100) layers, 4.4 Å apart.", "This is the lowest state found from 11 collinear starts. The list's distances and energies, per Cu, are from rougher runs with fewer k-points, on the structure relaxed from parallel spins. With the two compared states relaxed and with the full k-points, this state lies 13.5 meV per Cu below parallel spins. The list leaves out further states, from +1.2 up."]}}